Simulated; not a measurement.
{"formula": "NiCo2S4", "space_group": "Fd-3m", "property": "vacancy", "of": {"defect": "S vacancy", "charge": 0}, "method": {"name": "r²SCAN supercell, relaxed in a fixed cell", "program": "dft", "known_error": "In 25 pure metals the vacancy's energy was 0.3 eV from the measured one on average and up to 1.1 eV off; no alloy or metallic compound was checked, and of magnetic compounds only two oxides, whose O vacancies were 0.3 and 0.9 eV too high."}, "notes": ["It is in a supercell of 56 atoms that repeats every 9.3 Å.", "In the compound the chemical potential of S is at most its element's, and wherever it is lower, the vacancy costs less by as much."], "caution": "Some of these results are doubtful; see the notes after them.", "values": {"formation_energy_with_its_atom_put_in_its_element_eV": 2.72, "the_same_with_no_atom_moved_eV": 3.07, "element_as": "orthorhombic S₈ (space group Fddd)", "change_of_net_moment_muB": 0.0}, "structure": {"origin_choice": 2, "cell": {"a": 9.299}, "sites": [["Ni", "8a", 0.125, 0.125, 0.125], ["Co", "16d", 0.5, 0.5, 0.5], ["S", "32e", 0.259, 0.259, 0.259]], "relaxed_in": "r²SCAN", "starting_structure": "a calculated one from the Materials Project"}, "ground_state": {"method": "r²SCAN", "program": "dft", "energy_above_hull_meV_per_atom": 0, "magnetic_order": "none"}, "notes_on_the_results": {"notes": ["The energy with no atom moved is rough, since it adds the gain by relaxing as found on the relaxation's coarser k-points.", "Relaxing moves the nearest atoms: 1 Ni by 0.27 Å outwards; 3 Co by 0.10 Å outwards.", "The final run's finer k-points lowered the vacancy's energy by 0.08 eV, which is included. A learned potential (PET-OMat) gave DFT its first guess, and found no other low minimum by pushing the atoms around this vacancy."]}, "run_times": {"this_property": ["The learned potential PET-OMat, relaxations of a supercell with a vacancy (55 atoms, 1 defect position): 26 s on 16 vCPUs (Intel Xeon).", "r²SCAN relaxation in a fixed cell, 2 runs (3×3×3 k-mesh): 27 s (56 atoms, 4 steps) and 31 s (55 atoms, 5 steps) on 16 vCPUs (AMD EPYC).", "r²SCAN single point, 4 runs (55 atoms): from 13 s (3×3×3 k-mesh) to 2.0 min (3×3×3 k-mesh, spin-polarised) on 16 vCPUs (AMD EPYC), summing to 5.5 min.", "r²SCAN single point, 2 runs (14 atoms): 8 s (108 k-points) and 18 s (1,024 k-points) on 4 vCPUs (AMD EPYC).", "Together these used 1.9 vCPU-hours.", "Its runs, timed or not, include those on the perfect crystal, but not any shared ones behind its element's energy."]}}